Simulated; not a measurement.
{"formula": "CH3Cl3Te", "space_group": "P2_1/c", "property": "spin–orbit splittings at the band edges", "method": {"name": "r²SCAN with spin–orbit coupling", "program": "dft", "known_error": "In our tests on 11 semiconductors with no atom heavier than tellurium, r²SCAN's split-off energies were typically 5% under the measured ones (in Carrier and Wei, arXiv:cond-mat/0403409), while its gaps are usually too narrow, and its spin splittings have had only one test against measurement (Sakano et al., arXiv:1205.3005)."}, "notes": ["The bands, and so the gap, were made self-consistent with spin–orbit coupling, with no atom moved.", "The crystal has an inversion, which with time reversal keeps every level twofold, so no band's spins are split.", "Coordinates of k are in the reciprocal axes of the conventional cell.", "The remaining notes are on the crystal's structure and ground state.", "The gap in r²SCAN+rVV10 is typically 20 to 30% too narrow, by our tests."], "values": {"r²SCAN_gap_without_the_coupling_eV": 3.33, "r²SCAN_gap_with_the_coupling_eV": 3.24, "valence_top_at": "zone-boundary point k = (0.5, 0, 0)", "conduction_bottom_at": "Γ", "valence_spin_splitting_meV": 0, "valence_spin_splitting_coefficient_α_eV_Å": 0, "conduction_spin_splitting_meV": 0, "conduction_spin_splitting_coefficient_α_eV_Å": 0}, "structure": {"cell": {"a": 10.332, "b": 6.287, "c": 10.613, "beta": 121.32}, "sites": [["C", "4e", 0.2196, 0.0409, 0.0411], ["H", "4e", 0.1731, 0.582, 0.4567], ["H", "4e", 0.132, 0.1426, 0.0363], ["H", "4e", 0.3061, 0.1335, 0.037], ["Te", "4e", 0.3254, 0.6186, 0.7473], ["Cl", "4e", 0.1569, 0.0359, 0.3119], ["Cl", "4e", 0.1596, 0.5835, 0.1445], ["Cl", "4e", 0.4964, 0.2467, 0.3648]], "relaxed_in": "r²SCAN+rVV10", "starting_structure": "a measured one from the Crystallography Open Database"}, "ground_state": {"method": "r²SCAN+rVV10", "program": "dft", "energy_above_hull_meV_per_atom": 8, "magnetic_order": "none"}, "notes_on_the_results": {"notes": ["Without the coupling, neither edge is a threefold level that lies clear of the other bands, so no split-off energy is given."]}, "run_times": {"this_property": ["r²SCAN single point (32 atoms, 24 k-points): 23 s on 4 vCPUs (AMD EPYC).", "r²SCAN single point (32 atoms, 72 k-points): 25 s on 16 vCPUs (AMD EPYC).", "r²SCAN single point with band energies, 3 runs (32 atoms, 24 k-points): from 9 s (bands at 10 k-points) to 21 s (bands at 54 k-points) on 16 vCPUs (AMD EPYC), summing to 40 s.", "r²SCAN+SOC single point with band energies (32 atoms, 24 k-points, with a search for the band edges over many further k-points): 25 s on 16 vCPUs (AMD EPYC).", "Together these used 26 vCPU-minutes."]}}